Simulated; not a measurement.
{"formula": "La3IrSi2", "space_group": "Pnma", "property": "band gap", "method": {"name": "HSE06, without phonons or spin–orbit coupling", "program": "dft", "known_error": "In our tests HSE06 closed several narrow gaps, of up to 0.3 eV, and an optical one of 0.75 eV. A zero can also be false where the real crystal has a lower symmetry."}, "structure": {"cell": {"a": 12.2, "b": 4.387, "c": 11.731}, "sites": [["La", "4c", 0.0588, 0.25, 0.1222], ["La", "4c", 0.2162, 0.25, 0.7996], ["La", "4c", 0.3829, 0.25, 0.0556], ["Ir", "4c", 0.1275, 0.25, 0.3594], ["Si", "4c", 0.2974, 0.25, 0.4907], ["Si", "4c", 0.4717, 0.25, 0.8143]], "relaxed_in": "r²SCAN", "starting_structure": "a calculated one from the Alexandria database"}, "values": {"band_gap_eV": 0.0, "band_gap_with_spin_orbit_eV": null}, "ground_state": {"method": "r²SCAN", "program": "dft", "energy_above_hull_meV_per_atom": 21, "band_gap_eV": 0.0, "band_gap_with_spin_orbit_eV": 0.0, "magnetic_order": "none"}, "notes_on_the_results": {"notes": ["HSE06 with spin–orbit coupling wasn't run, since so plain a metal would have no gap with it either."]}, "run_times": {"this_property": ["HSE06 single point with band energies (24 atoms, 24 k-points, bands at 9 k-points): 2.2 min on 32 vCPUs (Intel Xeon)."]}}